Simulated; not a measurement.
{"formula": "MnTaO3F", "space_group": "P-1", "property": "magnetic ground state among collinear orders", "method": {"name": "r²SCAN+U (U = 1.7 eV on Mn)", "program": "dft", "known_error": "On oxides and halides with a U in our tests, it told rightly whether a magnet has a net moment or is an antiferromagnet in 158 of 184, missed measured ordered moments by 0.3 μB on average, and gave an order to 10 of 11 that really have none. Its competing phases and elements may have used one too. Put on one zero, their energies agreed within 0.13 meV per atom in nine of ten, but about one magnetic run in fifty ended in another state."}, "notes": ["The moments are spins alone, and a site's is that within a sphere whose radius is about 0.4 of its atom's shortest bond.", "The values with spin–orbit coupling rest on a further run, with no atom moved and the spins started along c. All the others leave it out.", "In our tests on oxides of divalent Mn or Ni, the gap in r²SCAN with a U was mostly too narrow, by up to 1.8 eV."], "caution": "Some of these results are doubtful; see the notes after them.", "structure": {"cell": {"a": 3.722, "b": 6.509, "c": 6.86, "alpha": 68.96, "beta": 89.99, "gamma": 90.02}, "sites": [["Mn", "2i", 0.2467, 0.3648, 0.2012], ["Ta", "2i", 0.2505, 0.1624, 0.7851], ["O", "2i", 0.2508, 0.4021, 0.8818], ["O", "2i", 0.2496, 0.9231, 0.1381], ["O", "2i", 0.2504, 0.2995, 0.509], ["F", "2i", 0.2506, 0.849, 0.7606]], "relaxed_in": "r²SCAN+U (U = 1.7 eV on Mn)", "starting_structure": "a calculated one from the Open Quantum Materials Database"}, "values": {"magnetic_order": "antiferromagnetic", "kind_of_order_is_decided_in_this_method": true, "net_moment_μB_per_formula_unit": 0.0, "site_moments_μB": {"Mn": [4.09, -4.09]}, "with_spin_orbit": {"sizes_of_spin_moments_μB": {"Mn": 4.09}}, "without_it_on_the_same_k_points": {"sizes_of_spin_moments_μB": {"Mn": 4.09}}, "list_of_orders": [{"order": "the ground state's order (spins opposed in half of the Mn–Mn pairs at 3.29 Å, half at 5.35 Å, none at 6.51 Å, half at 6.55 Å and all at 6.86 Å)", "energy_meV_per_magnetic_atom": -2.7}, {"order": "spins opposed in half of the Mn–Mn pairs at 3.29 Å, half at 5.35 Å, all at 6.51 Å, half at 6.55 Å and all at 6.86 Å", "energy_meV_per_magnetic_atom": -2.4}, {"order": "spins opposed in none of the Mn–Mn pairs at 3.29 Å, half at 5.35 Å, all at 6.51 Å, all at 6.55 Å and all at 6.86 Å", "energy_meV_per_magnetic_atom": -2.2}, {"order": "spins opposed in all of the Mn–Mn pairs at 3.29 Å, half at 5.35 Å, all at 6.51 Å, none at 6.55 Å and all at 6.86 Å", "energy_meV_per_magnetic_atom": -2.0}, {"order": "parallel spins", "energy_meV_per_magnetic_atom": 0}]}, "ground_state": {"method": "r²SCAN+U", "program": "dft", "energy_above_hull_meV_per_atom": 44}, "notes_on_the_results": {"notes": ["By their coarse meshes of k-points, the list's energies can be several meV off.", "The crystal's structure is within 0.1 Å of space group P2_1/m.", "Spins are opposed in all of the Mn–Mn pairs at 3.26 Å and in none at 3.28 Å. The spins form alternating (101) layers, 3.2 Å apart.", "This is the lowest state found from 12 collinear starts. The list's distances and energies, per Mn, are from rougher runs with fewer k-points, on the structure relaxed from parallel spins. With the two compared states relaxed and with the full k-points, this state lies 3.0 meV per Mn below parallel spins. The list leaves out further states, from −1.8 up."]}}